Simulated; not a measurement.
{"step": "Ir(CH2CHCH2)2* → Ir(CH2CHCH2)(CH2CHCH)* + H*", "face": "Ir(100)", "about": "Part of a network of reactions for the thermal atomic layer deposition of Ir on itself. The slab was cut from the crystal at rev-vdW-DF2's lattice (a = 3.859 Å), and is 7.7 Å thick, with its lowest 60% of atoms held. In rev-vdW-DF2 its surface energy is 22% above that of the lowest face that was tried, (111). In rev-vdW-DF2's tests of this slab with Cl, CO and an adatom, a finer k-mesh than the energies' moved an energy of adsorption by up to 0.009 eV (0.5%), a wider cell (where the site was the same) by 0.02 eV (0.9%), and more held layers by 0.06 eV (3.3%), where the percentages are of those energies' mean size. This face is as it was cut. A real clean Ir(100) takes on a denser, nearly hexagonal top layer, which many adsorbates undo, and which wasn't calculated.", "method": "Plane-wave PAW DFT in our DFT code. rev-vdW-DF2 made the structures and vibrations, from starts that learned potentials proposed, and r²SCAN+rVV10, optB88-vdW and RPBE are single points on those structures. optB88-vdW is close kin to rev-vdW-DF2, so their agreement shows little, and RPBE has no dispersion, so it binds large fragments too weakly. A star marks what is adsorbed. Each fragment is alone in its cell on a clean face, where a film that grows is crowded and rough. Energies are electronic, with no zero-point energy unless they say so. The slab is Ir80, with its lowest 48 atoms held, in a cell of 1.19 nm² by 25 Å, with a dipole correction. Its k-mesh is 2×2 shifted for structures and 3×3 shifted for energies, which are extrapolated from a Gaussian smearing of 0.2 eV. Each energy had a search for lower electronic states. rev-vdW-DF2's also tested for a magnet, and the other methods have spin only where it found one. Wavenumbers are with the slab held still, so by the reduced mass the stretch of a bond to one of its atoms is too low, by up to about half where that atom is much the lighter. Reactants and products are each at their lowest found, and apart, from runs that aren't among those timed here. Atoms count as bonded within 1.22 times the sum of their covalent radii plus 0.1 Å, and hollows of different stacking aren't told apart.", "search": "The learned potential PET-MAD began 18 scans and 40 guesses with the bonds half made, and refined the lowest, which it also tried at 24 other places. Another learned potential climbed from 32 copies of the lowest tops. DFT tried 2 of the lowest paths, and a lower one may exist. Moves between sites and conformers are taken to be faster than the step. One calculator jumped between all these structures, which is the likely cause of any warning on its trajectory's energy.", "known_errors": ["Against 15 barriers of small molecules on Ru, Rh, Ir and NiAl, derived from measurements (three are those of functionals that match molecular beams, one of them RPBE), the mean absolute error was 0.41 eV (46% of the mean size) in rev-vdW-DF2, 0.50 (55%) in r²SCAN+rVV10, 0.35 (39%) in optB88-vdW and 0.16 (18%) in RPBE. On average rev-vdW-DF2 put the 7 from the gas 0.56 eV (77%) too low, the 5 splittings on the surface 0.29 eV (31%) too low and the 3 recombinations 0.28 eV (22%) too high. In rev-vdW-DF2, 29 differences between them of over 0.2 eV (0.87 on average) were 58% off, and 86% had the right sign. So rev-vdW-DF2 missed our pass mark (0.2 eV and 25%, with differences under 50% off and 85% right in sign). RPBE met it. Trends between faces are barely tested. No measured case had a halogen, a precursor or a large ligand, or was on Mo or a silicide.", "In all 26 whole reactions that were checked against tabulated enthalpies (of metal halides, carbonyls and RuO₄), all four methods put the way from the gaseous precursor to the film too far uphill, by a mean 1.6 to 1.9 eV a molecule (47% to 57% of the mean size). Their spread doesn't show this error, and how it's shared among the steps is unknown.", "A random 162 steps were searched again on PET-MAD alone, about three times as hard and from another seed. In rev-vdW-DF2 its top was over 0.1 eV lower (about 14% of a typical barrier) in 24, and that much higher in 11. Only 10 of the lower ones were converged saddles that lead to the products, and those were at most 0.5 eV lower.", "As a test of the program alone, VASP made r²SCAN+rVV10 single points on the same structures for 1099 steps of smaller fragments without spin. Its barriers differed from our DFT code's by a mean 0.004 eV (0.6% of their mean size), and by at most 0.03."], "outcome": "The top is a saddle that was converged on DFT's forces, with a negative curvature along its mode. DFT relaxations from its two sides gave the structures before and after it. Those could stop at 0.05 eV/Å, so either may be a shelf and no true minimum.", "top_above_the_reactants_eV": {"rev-vdW-DF2": 0.35, "r²SCAN+rVV10": 0.31, "optB88-vdW": 0.45, "RPBE": 0.38, "range": "0.14 eV, 38% of their mean size (0.14 eV without RPBE)"}, "reaction_energy_eV": {"rev-vdW-DF2": -0.43, "r²SCAN+rVV10": -0.5, "optB88-vdW": -0.35, "RPBE": -0.52, "range": "0.17 eV, 38% of their mean size (0.15 eV without RPBE)", "signs": "agree"}, "rates": {"about": "By transition-state theory, at kT/h over the highest in free energy of the top and the two sides, with no tunnelling, diffusion or count of equivalent paths. Where two fragments meet, a constant is per site, and is to be multiplied by both coverages. The adsorbate's atoms vibrate harmonically on a rigid slab, with imaginary modes and those under 50 cm⁻¹ raised to that, which understates the entropy of what is loosely bound.", "°C": [200, 300, 400], "forward": {"rev-vdW-DF2_zero_point_change_to_the_top_eV": -0.12, "rev-vdW-DF2_prefactor_over_the_top_at_300_°C_per_s": "4.1e+12", "log10_rate_constant_per_s": {"rev-vdW-DF2": [10.1, 10.6, 10.9], "r²SCAN+rVV10": [10.5, 10.9, 11.2], "optB88-vdW": [9.1, 9.7, 10.2], "RPBE": [9.8, 10.3, 10.7], "range": [1.4, 1.2, 1.0], "range_without_RPBE": [1.4, 1.2, 1.0]}}, "backward": {"rev-vdW-DF2_zero_point_change_to_the_top_eV": -0.04, "rev-vdW-DF2_prefactor_over_the_top_at_300_°C_per_s": "3.6e+12", "log10_rate_constant_per_s": {"rev-vdW-DF2": [4.7, 6.1, 7.1], "r²SCAN+rVV10": [4.3, 5.8, 6.8], "optB88-vdW": [4.4, 5.9, 6.9], "RPBE": [3.4, 5.0, 6.2], "range": [1.3, 1.1, 0.9], "range_without_RPBE": [0.4, 0.3, 0.3]}}}, "in_rev-vdW-DF2": {"apart": {"Ir(CH2CHCH2)2*": "Ir to 4 Ir; C to 1 Ir (×4)", "Ir(CH2CHCH2)(CH2CHCH)*": "Ir to 4 Ir; C to 1 Ir (×3)", "H*": "H to 2 Ir"}, "along_the_path": {"before": {"eV_against_the_top_on_the_structures_mesh": -0.14, "parting_C10–H12_Å": 1.17, "bonded": "Ir to 4 Ir; C to 1 Ir (×2); C to 2 Ir; H to 1 Ir"}, "top": {"eV_against_the_top_on_the_structures_mesh": 0.0, "parting_C10–H12_Å": 1.52, "bonded": "Ir to 4 Ir; C to 1 Ir (×2); C to 2 Ir; H to 1 Ir"}, "after": {"eV_against_the_top_on_the_structures_mesh": -0.63, "parting_C10–H12_Å": 2.88, "bonded": "Ir to 4 Ir; C to 1 Ir (×2); C to 2 Ir; H to 2 Ir"}}, "at_the_top": {"bonds_to_the_slab_Å": {"Ir1–Ir(s)": [2.55, 2.63, 2.64, 2.68], "C5–Ir(s)": [2.2], "C7–Ir(s)": [2.14], "C10–Ir(s)": [2.08, 2.21], "H12–Ir(s)": [1.66]}, "own_bonds_Å": {"Ir1–C2": 2.11, "C2–C5": 1.48, "C5–C7": 1.49, "Ir1–C13": 2.2, "C10–C13": 1.49, "Ir1–C15": 2.15, "C13–C15": 1.43}, "bader_charge_e": -0.15, "bader_charges_e": {"Ir1": 0.22, "C2": -0.12, "C5": -0.08, "C7": -0.12, "C10": -0.21, "C13": -0.07, "C15": -0.12}, "work_function_eV": {"clean": 5.81, "with_it": 4.66}, "d_band_centre_of_the_bonded_atoms_when_clean_eV": -2.02, "largest_move_of_a_slab_atom_Å": 0.17, "wavenumbers_cm-1": "757i 78 92 108 123 135 138 206 229 269 347 381 398 406 433 502 546 552 608 632 673 736 856 875 906 919 925 966 972 1010 1046 1082 1096 1155 1161 1183 1271 1337 1371 1381 1435 1931 2822 2925 2933 2976 2988 3001 3001 3011 3092", "structure_Å": "Ir1 0.00 0.00 1.81; C2 1.34 -1.03 3.06; H3 0.75 -1.51 3.86; H4 2.02 -0.27 3.48; C5 2.02 -2.00 2.17; H6 3.13 -1.91 2.18; C7 1.57 -3.42 2.11; H8 0.57 -3.56 2.53; H9 2.29 -4.13 2.55; C10 -2.53 1.60 1.75; H11 -2.51 2.58 2.24; H12 -4.04 1.40 1.82; C13 -2.00 0.50 2.59; H14 -2.57 -0.44 2.60; C15 -1.00 0.70 3.58; H16 -0.93 0.00 4.42; H17 -0.65 1.72 3.80; Ir(s) -1.28 -1.32 0.04; Ir(s) -1.32 1.55 0.06; Ir(s) 1.53 -1.34 0.13; Ir(s) 1.40 1.42 0.08; Ir(s) 1.47 -4.01 0.05; Ir(s) -4.06 1.44 0.16"}}, "run_times": ["a search for a fragment's poses with the learned potential PET-MAD (97 atoms): 1,183 s on 16 vCPUs (Intel Xeon).", "a search for a step's saddles with the learned potential PET-MAD (97 atoms): 1,889 s on 16 vCPUs (Intel Xeon).", "rev-vdW-DF2 search for a saddle and its ends in our DFT code, with the learned potential PET-MAD choosing the steps (97 atoms): 643 s on 16 vCPUs (AMD EPYC).", "rev-vdW-DF2 relaxation of a slab in our DFT code (80 atoms): 58 s on 16 vCPUs (Intel Xeon).", "rev-vdW-DF2 single point on a slab in our DFT code, with a search for lower electronic states, 3 runs (80 to 97 atoms): 29 to 989 s each on 16 vCPUs (AMD EPYC, Intel Xeon).", "r²SCAN+rVV10 single point on a slab in our DFT code, with a search for lower electronic states, 2 runs (80 to 97 atoms): 193 to 315 s each on 16 vCPUs (AMD EPYC, Intel Xeon).", "optB88-vdW single point on a slab in our DFT code, with a search for lower electronic states, 2 runs (80 to 97 atoms): 49 to 76 s each on 16 vCPUs (AMD EPYC).", "RPBE single point on a slab in our DFT code, with a search for lower electronic states, 2 runs (80 to 97 atoms): 52 to 56 s each on 16 vCPUs (AMD EPYC).", "searches for saddles and their ends with a learned potential, and not DFT (97 atoms): 16 s on one shared H100.", "rev-vdW-DF2 force constants of an adsorbate by finite differences in our DFT code, 3 runs (97 atoms): 850 to 1,583 s each on 16 vCPUs (AMD EPYC, Intel Xeon)."]}